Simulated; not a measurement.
{"formula": "BaFe(AsO4)2", "space_group": "C2/m", "property": "magnetocrystalline anisotropy and orbital moments", "method": {"name": "r²SCAN with spin–orbit coupling, in the projected form, by second variation", "program": "dft", "known_error": "Our tests hardly cover such a crystal, and so don't give its error. r²SCAN has no unique form for spins that can tilt. On 60 random magnets with small cells, in the DFT code but with older PAW data and coarser k-meshes, the spin–orbit part in its multicollinear form, which we trust less, differed from the projected form's by a median of 21%, and had the other sign for 6. In the projected form, second variation came within 10% of self-consistent runs for 56 of the 58 of those that had both."}, "notes": ["These values belong to the calculated collinear order, which may well not be the real one, and another order would have others.", "In the calculated order, spins are opposed in half of the Fe–Fe pairs at 4.83 Å and in all at 5.46 Å. The real crystal's pattern can be another.", "The anisotropy is for 0 K, and includes the dipolar energy. We haven't tested the orbital moments against measurements.", "An element's sites are numbered as they come in the structure.", "The remaining notes are on the crystal's structure and ground state.", "In our tests on oxides, the gap in r²SCAN with a U missed measured ones by 0.5 eV on average, and was about as often too wide as too narrow.", "r²SCAN+U can choose the wrong magnetic order, or give one to a crystal that really has none."], "caution": "Some of these results are doubtful; see the notes after them.", "values": {"anisotropy_constant_MJ_per_m3": 0.045, "anisotropy_energy_meV_per_magnetic_atom": 0.047, "easy_axis": "[−0.10 0.04 1]", "hard_axis": "[1 0.02 0.21]", "direction_is_clear_of_the_known_error": false, "orbital_moments_μB": {"spins along [−0.10 0.04 1]": {"Fe": 0.004, "O1": 0.004}, "spins along [−0.01 1 −0.02]": {"Fe": 0.002, "O1": 0.003}}}, "structure": {"cell": {"a": 7.966, "b": 5.458, "c": 7.868, "beta": 96.43}, "sites": [["Ba", "2a", 0, 0, 0], ["Fe", "2c", 0, 0, 0.5], ["As", "4i", 0.3781, 0, 0.7026], ["O", "4i", 0.2302, 0, 0.5268], ["O", "4i", 0.3148, 0, 0.8967], ["O", "8j", 0.0009, 0.247, 0.3134]], "relaxed_in": "r²SCAN+U (U = 2.5 eV on Fe)", "starting_structure": "a calculated one, made by putting other elements into a structure from the Materials Project or the Crystallography Open Database and relaxing it with the learned potential PET-OMat"}, "ground_state": {"method": "r²SCAN+U", "program": "dft", "energy_above_hull_meV_per_atom": 65, "magnetic_order": "antiferromagnetic"}, "notes_on_the_results": {"notes": ["These values may be far off, even in sign, since it is an insulator whose Fe has 4 of one spin's d orbitals, and none of the other's, over 80% full.", "Spin–orbit coupling is added to the collinear state by second variation. In r²SCAN the spin moments within atomic spheres are Fe ±3.14, O1 ±0.04, O3 ±0.07 μB. This calculation leaves out the U, so its moments and gap differ from the ground state's. Without spin–orbit coupling, and on a rough k-mesh, the gap is about 0.7 eV.", "The easiest direction comes out as [−0.10 0.04 1]. Spins along [−0.01 1 −0.02] cost 0.047 meV per magnetic atom more, and along [1 0.02 0.21], the hardest, 1.146. The barrier between the first two is K = 0.045 MJ/m³. K is less than semilocal functionals usually miss by in an insulator, so which direction is easier isn't settled. The order has less symmetry than the crystal, and this is for the domain whose spins are reversed by the shortest step along [110] and kept by that along [1 −1 0].", "In meV per magnetic atom, the energy along [−0.01 1 −0.02] less that along [−0.10 0.04 1] is made of +0.0292 from spin–orbit coupling in second variation and +0.0180 from the dipolar fields between the atoms (without a sample's shape). Half the change in each element's spin–orbit energy is Ba +0.0002, Fe +0.0457, As −0.0091, O −0.0104. That splits what two elements cause together equally between them, and would add up to the first part if second order were exact.", "Orbital moments are means over a site's atoms, projected on orthogonalised (Löwdin) atomic orbitals, in second variation, and positive where parallel to the atom's spin.", "The dipolar part is summed over the spin density of the run without spin–orbit coupling. It leaves out each atom's field on itself, taking an atom to be all the points that lie nearest to it. With touching spheres as the atoms, it would be +0.0176 meV per magnetic atom, in place of +0.0180.", "In its projected form, r²SCAN sees the spin density only along the direction that is being tested, so a tilt of the spins away from that direction has no exchange field.", "The finest k-mesh has 432 points, with a smearing of 0.05 eV. The directions are compared by their free energies at that smearing. The PAW data and the cutoff, of 594 eV, are the defaults of the DFT code."]}, "run_times": {"this_property": ["r²SCAN single point (24 atoms, 54 k-points, spin-polarised): 18 s on 8 vCPUs (Intel Xeon).", "NumPy and SciPy, dipolar sum over the spin density: 8 s on 8 vCPUs (Intel Xeon).", "r²SCAN single point with force-theorem magnetic anisotropy, continued from the converged state (24 atoms, 54 k-points, 432-point k-mesh for the non-self-consistent bands, spin-polarised): 5.9 min on 8 vCPUs (Intel Xeon).", "Together these used 51 vCPU-minutes."]}}